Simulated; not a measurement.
{"formula": "BaLaRh4", "space_group": "F-43m", "property": "electric field gradients and quadrupole couplings", "method": {"name": "r²SCAN", "program": "dft", "known_error": "In our tests on 74 crystals, 83 quadrupole couplings of various elements lay typically 10% from the measured ones, and within 25% four times in five, though small ones can be far off."}, "notes": ["The gradients are for atoms at rest. Vzz is the tensor's principal value of largest size."], "values": {"sites": {"Ba": {"Vzz_1e21_V_per_m2": 0.0}, "La": {"Vzz_1e21_V_per_m2": 0.0}, "Rh": {"Vzz_1e21_V_per_m2": -6.43, "asymmetry": 0.0, "Vzz_axis": "along ⟨111⟩"}}}, "structure": {"cell": {"a": 7.741}, "sites": [["Ba", "4a", 0, 0, 0], ["La", "4c", 0.25, 0.25, 0.25], ["Rh", "16e", 0.6247, 0.6247, 0.6247]], "relaxed_in": "r²SCAN", "starting_structure": "a calculated one from the Alexandria database"}, "ground_state": {"method": "r²SCAN", "program": "dft", "energy_above_hull_meV_per_atom": 21, "magnetic_order": "none"}, "notes_on_the_results": {"notes": ["Among the atoms of Rh, Vzz lies along 4 different directions.", "By Löwdin's projections, Rh's d orbitals hold 8.33 electrons, and dxy + dx²−y² − (dxz + dyz)/2 − dz² is +0.25, with z along the axis of Vzz. These counts move charge from anions to cations, so they compare only between sites with like neighbours, and to about 0.03 electron. A positive imbalance makes Vzz more positive, but uneven p orbitals, which aren't counted, often outweigh it."]}, "run_times": {"this_property": ["r²SCAN single point with electric field gradients, 2 runs (6 atoms): 19 s (12×12×12 k-mesh) and 29 s (15×15×15 k-mesh) on 4 vCPUs (AMD EPYC).", "r²SCAN single point (6 atoms, 9×9×9 k-mesh): 12 s on 4 vCPUs (AMD EPYC).", "Together these used 4.0 vCPU-minutes."]}}